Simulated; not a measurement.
{"formula": "PbSnS3", "space_group": "Pnma", "property": "refractive index and optical absorption", "method": {"name": "r²SCAN+rVV10 by independent particles, moved to HSE06's gap, without excitons, local fields, phonons or spin–orbit coupling", "program": "dft", "known_error": "In our tests on 54 crystals with direct gaps over 1.2 eV, it missed the refractive index measured below the gap by 3% on average, while Abbe numbers were about a quarter too high, and absorption near the edge was often only half the measured."}, "notes": ["If p, d or f levels of Pb form a band edge, spin–orbit coupling mixes them, which can brighten a weak or forbidden transition, though not one that parity forbids, and can shrink the spread between polarisations.", "The onsets share the error of HSE06's gap. In our tests on 150 semiconductors to which it gave 1 to 4 eV, HSE06 missed the measured gap by 0.3 eV on average, and was up to about 1 eV too narrow in ionic ones.", "Coordinates of k are in the reciprocal axes of the conventional cell."], "caution": "Some of these results are doubtful; see the notes after them.", "structure": {"cell": {"a": 8.783, "b": 3.811, "c": 14.06}, "sites": [["Pb", "4c", -0.0054, 0.25, 0.1729], ["Sn", "4c", 0.1683, 0.25, 0.552], ["S", "4c", 0.0181, 0.25, 0.3947], ["S", "4c", 0.1598, 0.25, 0.9928], ["S", "4c", 0.2852, 0.25, 0.7132]], "relaxed_in": "r²SCAN+rVV10", "starting_structure": "a calculated one from the Materials Project"}, "values": {"refractive_index_at_long_wavelengths": 2.96, "electronic_permittivity": 8.76, "refractive_index_at_589_nm": 3.31, "refractive_index_at_589_nm_by_polarisation": {"along a": 3.33, "along b": 3.3, "along c": 3.31}, "birefringence_at_long_wavelengths": 0.042, "birefringence_at_589_nm": 0.031, "abbe_number": null, "onset_of_direct_absorption_at_1_per_μm_eV": 1.82, "onset_above_band_gap_eV": 0.22, "onset_of_direct_absorption_at_10_per_μm_eV": 2.83, "direct_absorption_at_589_nm_per_μm": 0.99, "efficiency_of_an_ideal_solar_cell_0.5_μm_thick_by_direct_absorption_percent": 20.8}, "ground_state": {"method": "r²SCAN+rVV10", "program": "dft", "energy_above_hull_meV_per_atom": 0, "magnetic_order": "none"}, "notes_on_the_results": {"notes": ["Every transition is moved up by 0.41 eV, which makes the least direct gap 1.65 eV, as in HSE06. The band gap in HSE06 is 1.60 eV, and without phonons nothing is absorbed between the two.", "The transition across r²SCAN+rVV10's least direct gap, at a point near k = (0.04, 0, 0.43), is weak: its Kane energy 2|p|²/m is 0.20 eV, as a mean over polarisations (0.48 along a, 0.00 along b and 0.12 along c). Several states lie at each end, and the Kane energy is summed over those at one end. The first transition at that point whose mean Kane energy is 1 eV or more lies 1.07 eV higher.", "Some polarisation reaches 1 per μm at 1.69 eV, and at 2.37 eV all of them do, a spread of 0.68 eV. By axis, it is first reached at 1.69 eV along a, 2.14 eV along b and 2.36 eV along c. In between, the strongest absorption falls back to 1.5 per μm, at 2.19 eV.", "Up to 9 eV, the mean ε₂, smoothed, has a peak of 16 at 5.1 eV.", "Light of 589 nm lies above the direct gap, so the index there is the real part of a complex one, which we haven't tested and which can change fast with the wavelength. The mean index rises by 0.3160 from 656 to 486 nm, for an Abbe number of 7.3, which doesn't count, since the crystal absorbs at or near those wavelengths.", "Sunlight (AM1.5G) offers 25.4 mA/cm² above the band gap of 1.60 eV, of which a film 500 nm thick on a mirror, with no reflection at its front, absorbs 17.5. With only the radiative loss of a perfect absorber with that gap, a film's efficiency would be 20.8%.", "The remaining notes are on the crystal's structure and ground state.", "Learned potentials relaxed some other structures of this formula and put them higher, and DFT didn't calculate them, so one may still be lower.", "Spin–orbit coupling narrows the gap in r²SCAN+rVV10 little, if at all. In our tests on such compounds of Pb, Bi or Po, that gap was typically 20 to 30% narrower than HSE06's, which may itself be too wide."]}, "run_times": {"this_property": ["HSE06 single point with band energies (20 atoms, 32 k-points, bands at 7 k-points): 44 s on 32 vCPUs (AMD EPYC).", "r²SCAN+rVV10 single point with independent-particle optics, 2 runs (20 atoms, 32 k-points): 55 s (1 k-point for the optics, 30 empty bands) and 13 min (87 empty bands) on 4 vCPUs (AMD EPYC).", "Together these used 80 vCPU-minutes."]}}